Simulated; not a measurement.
{"subject": "Diffusion of S in place of Si, with one Si vacancy, along the coincidence interface of tetragonal MoSi2(110) with O-terminated α-quartz SiO2(0001)", "series": ["Vacancies, alone or with a guest, diffusing along the coincidence interface of tetragonal MoSi2(110) with O-terminated α-quartz SiO2(0001), in which the moving element changes", "Diffusion of S in place of Si, with one Si vacancy, along interfaces of MoSi2 (C11b), in which the liner or cap changes"], "method": "Plane-wave PAW r²SCAN, at a cutoff of 540 eV, with no spin–orbit coupling, zero-point energy, tunnelling or entropy. The periodic cell has 260 sites and one defect, 13.6 Å from its images. Its size is fixed, as are the atoms at its second interface, 11.6 Å away. The perfect crystal's cell has 81 sites, and meshes that are about as dense. The perfect crystal's lowest form was also relaxed in r²SCAN in a cell of 432 sites. That changes its lowest energy by -0.21 eV in r²SCAN, -0.15 eV in PBEsol and -0.17 eV in RPBE, and the segregation energies count from there. The perfect crystal's barriers are still the smaller cell's. A learned potential proposed the defect's forms and the hops between them, some of several atoms at once, from 4.5 Å into the MoSi2, where heights are negative, to 1.0 Å beyond the interface. Any Si site of the SiO2 in that zone counted as the wire's do. The guest wasn't tried on the other sites of the SiO2 or inside that, where it may lie lower. An optimiser of ours then relaxed on r²SCAN's forces the forms that might be lowest, and the forms and saddles of the lowest routes, aiming at 0.03 eV/Å, on 2 k-points and with a Gaussian smearing of 0.25 eV. Those runs had no spin. It passed by those of the host's hops that the potential, corrected by the case's DFT results, put about 0.3 eV or more under their route's top. For some lesser hop it found only a path that stays under the route's top, and no saddle. Hops in which atoms pass from site to site in a ring round the cell, or that take an antisite about half its width from the rest of the defect, were left out. Each relaxed hop was traced from end to end, in steps that move no atom by more than about 1 Å, so a short one may have no points but its ends and its top. No frequencies were calculated. Each energy is a single point on 16 k-points, with a search for lower electronic states, extrapolated from a smearing of 0.15 eV. There the program solves a few k-points and interpolates to the rest, and the search's trials take a coarser mesh. The other methods are such single points on r²SCAN's deciding structures, on 16 k-points, scaled to their own volume of MoSi2: PBEsol (510 eV, lengths × 0.9978) and RPBE (510 eV, lengths × 1.0101). Lengths, charges and moments are r²SCAN's. A route is a chain of hops that carries S on without end, at least partly along the named direction, and its migration barrier is its highest point over that defect's lowest form. A guest and its vacancy or extra atom travel together, within about half the cell's width, so routes on which they part are left out. Of the host's atoms only Si was sent from site to site, so forms and routes with antisites weren't sought, though any that turned up count. They could raise or lower the barrier. Each migration barrier counts from the lowest state in its own cell, so where the interface binds the mover it can have a higher one than the crystal and still carry more.", "known_errors": "In random cases without a gap, a second search, twice as hard and on another potential, changed the easiest direction's value by 0.03 eV on average (2% of the mean value), and by over 0.1 eV in 4 of 32, and the other direction's by 0.02 eV on average (1% of the mean value), and by over 0.1 eV in 3 of 32. In tests, mostly of metals' grain boundaries, a new search in a cell of about twice the area changed the easiest direction's value by 0.15 eV on average (8% of the mean value), and by over 0.1 eV in 7 of 12, and the other direction's by 0.13 eV on average (6% of the mean value), and by over 0.1 eV in 3 of 11. One ordered boundary or interface at 0 K isn't a real one, which is more disordered and has many routes. In MoSi2 and WSi2 a defect's energy can converge slowly with the cell's size. So a weak binding's sign may differ at a lower coverage. ", "lab_check": "This sort missed its lab check, of activation energies along wires' interfaces. Differences between liners or caps were off by 0.39 eV, or 128% of their measured size. Real liners and caps are often amorphous, and ours are crystals.", "clean_interface": {"method": "r²SCAN", "surface_cells_of_wire_and_partner": [9, 7], "angle_between_their_shortest_lattice_vectors_deg": 19.0, "wire_strain_percent": 0, "partner_principal_strains_percent": [4.4, 4.0], "wire_thickness_A": 11.6, "partner_thickness_A": 11.3, "wire_atoms_in_a_full_layer": 27, "wire_atoms_added_at_the_interface": 6, "wires_outer_layers": [{"atoms": 6, "spacing_from_the_partners_first_layer_A": 0.84}, {"atoms": 27, "spacing_from_the_partners_first_layer_A": 2.99}], "pairs_across_the_interface": {"Mo-O": {"shortest_A": 1.95, "within_2.64_A": {"pairs_per_nm2": 2.5, "mean_A": 2.26}}, "Mo-Si": {"shortest_A": 3.43}, "Si-O": {"shortest_A": 1.62, "within_2.12_A": {"pairs_per_nm2": 7.5, "mean_A": 1.64}}, "Si-Si": {"shortest_A": 2.95}}, "work_of_parting_one_layer_within_the_wire_J_m2": 3.98, "partner": "Every layer of it has distorted, by 0.36 to 0.96 Å.", "found_by": "learned potentials' searches over translations and the number of the wire's formula units, with the lowest forms relaxed in r²SCAN. The orientation and termination were chosen, and the interface was kept sharp.", "antisites": "The clean interface already has Mo on a site of the crystal's Si (1.3 Å from the plane). Sites here are named by their atoms in the clean cell. So a guest or vacancy in such an atom's place is really on the other sublattice, and its binding includes that antisite's removal, while the other element in its place restores the crystal's order."}, "doubts": ["Some of these results are doubtful; see the notes after them."], "in_the_perfect_crystal": [{"defect": "S in place of Si, with one Si vacancy", "searched": {"PET-MAD": {"starts": 42, "forms": 12, "paths": 19}, "r²SCAN": {"forms": 3, "paths": 2, "further_tops_looked_at": 1}}, "forms": [{"form": "A", "S": {"neighbours_A": {"Mo": [2.46, 2.46, 2.47, 2.47]}, "next_atom_beyond_those_A": 2.86, "Voronoi_volume_A3": 15.5, "from_the_nearest_Si_site_A": 0.34, "Bader_charge_e": -0.9}, "emptiest_Si_site_before_it_was_emptied": {"neighbours_A": {"Si": [2.58, 2.63, 2.63, 2.63, 2.63, 3.2, 3.2, 3.2, 3.2], "Mo": [2.6, 2.6, 2.6, 2.6, 2.62]}, "next_atom_beyond_those_A": 4.11, "Voronoi_volume_A3": 13.4}, "nearest_atom_to_that_site_now_A": 2.23, "S_to_that_A": 2.23, "over_the_lowest_form_eV": {"r²SCAN": 0.0}}, {"form": "B", "S": {"neighbours_A": {"Mo": [2.45, 2.56, 2.56, 2.63, 2.71], "Si": [2.66, 2.67, 2.67, 2.82, 3.07, 3.07]}, "next_atom_beyond_those_A": 3.33, "Voronoi_volume_A3": 15.0, "from_the_nearest_Si_site_A": 0.15, "Bader_charge_e": -0.87}, "emptiest_Si_site_before_it_was_emptied": {"neighbours_A": {"Si": [2.58, 2.63, 2.63, 2.63, 2.63, 3.2, 3.2, 3.2, 3.2], "Mo": [2.6, 2.6, 2.6, 2.6, 2.62]}, "next_atom_beyond_those_A": 4.11, "Voronoi_volume_A3": 13.4}, "nearest_atom_to_that_site_now_A": 2.43, "S_to_that_A": 2.5, "over_the_lowest_form_eV": {"r²SCAN": 0.4}}, {"form": "C", "S": {"neighbours_A": {"Mo": [2.51, 2.51, 2.55, 2.55, 2.68], "Si": [2.6, 2.69, 2.69, 2.76, 2.76]}, "next_atom_beyond_those_A": 3.22, "Voronoi_volume_A3": 13.7, "from_the_nearest_Si_site_A": 0.09, "Bader_charge_e": -0.92}, "emptiest_Si_site_before_it_was_emptied": {"neighbours_A": {"Si": [2.58, 2.63, 2.63, 2.63, 2.63, 3.2, 3.2, 3.2, 3.2], "Mo": [2.6, 2.6, 2.6, 2.6, 2.62]}, "next_atom_beyond_those_A": 4.11, "Voronoi_volume_A3": 13.4}, "nearest_atom_to_that_site_now_A": 2.45, "S_to_that_A": 3.15, "over_the_lowest_form_eV": {"r²SCAN": 0.49}}], "main_hops": [{"hop": 1, "between_forms": ["B", "B"], "atoms_that_move_A": [["S", 2.37]], "S_at_the_top": {"neighbours_A": {"Mo": [2.32, 2.37, 2.62], "Si": [2.38, 2.49]}, "next_atom_beyond_those_A": 2.94, "Voronoi_volume_A3": 16.4, "Bader_charge_e": -0.92}, "top_over_its_two_ends_eV": {"r²SCAN": [0.71, 0.71]}, "top_over_the_lowest_form_eV": {"r²SCAN": 1.1}}, {"hop": 2, "between_forms": ["B", "C"], "atoms_that_move_A": [["Si", 2.46]], "Si_at_the_top": {"neighbours_A": {"Si": [2.36, 2.38], "Mo": [2.38, 2.39]}, "next_atom_beyond_those_A": 2.88, "Voronoi_volume_A3": 16.5, "Bader_charge_e": 0.03}, "top_over_its_two_ends_eV": {"r²SCAN": [0.75, 0.66]}, "top_over_the_lowest_form_eV": {"r²SCAN": 1.15}}], "lowest_route_in_any_direction": {"hops_in_a_repeat": 10, "repeat_A": 4.53, "highest_hop": 2, "migration_barrier_eV": {"r²SCAN": 1.15, "PBEsol": 1.12, "RPBE": 1.05}}}], "at_the_interface": [{"defect": "S in place of Si, with one Si vacancy", "searched": {"PET-MAD": {"starts": 292, "forms": 357, "paths": 276}, "r²SCAN": {"forms": 46, "paths": 23, "further_tops_looked_at": 22}}, "forms": [{"form": "A", "S": {"height_A": -1.15, "neighbours_A": {"Si": [2.27], "Mo": [2.45, 2.45]}, "next_atom_beyond_those_A": 2.8, "Voronoi_volume_A3": 20.9, "from_the_nearest_Si_site_A": 1.19, "Bader_charge_e": -1.12}, "emptiest_Si_site_before_it_was_emptied": {"height_A": -1.73, "neighbours_A": {"Si": [2.5, 2.6, 2.7], "Mo": [2.6, 2.62, 2.63, 2.63, 2.7]}, "next_atom_beyond_those_A": 3.15, "Voronoi_volume_A3": 17.0}, "nearest_atom_to_that_site_now_A": 1.56, "S_to_that_A": 1.56, "over_the_lowest_form_eV": {"r²SCAN": 0.0}}, {"form": "B", "S": {"height_A": -3.99, "neighbours_A": {"Mo": [2.48, 2.5, 2.52, 2.58, 2.66], "Si": [2.64, 2.65, 2.68, 2.74, 2.75]}, "next_atom_beyond_those_A": 3.21, "Voronoi_volume_A3": 13.6, "from_the_nearest_Si_site_A": 0.1, "Bader_charge_e": -0.94}, "emptiest_Si_site_before_it_was_emptied": {"height_A": -1.81, "neighbours_A": {"Si": [2.5, 2.58, 2.62, 2.8, 2.81, 3.11, 3.17], "Mo": [2.54, 2.54, 2.57, 2.63], "O": [2.86]}, "next_atom_beyond_those_A": 3.69, "Voronoi_volume_A3": 14.6}, "nearest_atom_to_that_site_now_A": 2.49, "S_to_that_A": 3.04, "over_the_lowest_form_eV": {"r²SCAN": 1.29}}, {"form": "C", "S": {"height_A": -1.85, "neighbours_A": {"Mo": [2.4, 2.44, 2.57, 2.64], "Si": [2.6, 2.64, 2.67, 2.84, 2.96], "O": [2.91]}, "next_atom_beyond_those_A": 3.22, "Voronoi_volume_A3": 15.1, "from_the_nearest_Si_site_A": 0.09, "Bader_charge_e": -0.89}, "emptiest_Si_site_before_it_was_emptied": {"height_A": -4.04, "neighbours_A": {"Si": [2.56, 2.6, 2.61, 2.61, 2.64, 3.11, 3.16, 3.19, 3.23], "Mo": [2.56, 2.6, 2.61, 2.62, 2.63]}, "next_atom_beyond_those_A": 4.08, "Voronoi_volume_A3": 13.2}, "nearest_atom_to_that_site_now_A": 2.3, "S_to_that_A": 3.06, "over_the_lowest_form_eV": {"r²SCAN": 1.95}}], "main_hops": [{"hop": 1, "between_forms": ["one that isn't listed", "one that isn't listed"], "atoms_that_move_A": [["S", 1.38]], "S_at_the_top": {"height_A": -3.63, "neighbours_A": {"Mo": [2.37, 2.4, 2.48], "Si": [2.53, 2.65, 2.84]}, "next_atom_beyond_those_A": 3.07, "Voronoi_volume_A3": 16.3, "Bader_charge_e": -0.85}, "top_over_the_lowest_form_eV": {"r²SCAN": 3.22}}, {"hop": 2, "between_forms": ["one that isn't listed", "one that isn't listed"], "atoms_that_move_A": [["S", 3.17]], "S_at_the_top": {"height_A": -2.4, "neighbours_A": {"Si": [2.25, 2.3], "Mo": [2.32, 2.4, 2.44]}, "next_atom_beyond_those_A": 3.14, "Voronoi_volume_A3": 17.1, "Bader_charge_e": -1.22}, "top": "A saddle that converged only to 0.20 eV/Å.", "top_over_the_lowest_form_eV": {"r²SCAN": 3.23}}, {"hop": 3, "between_forms": ["C", "B"], "atoms_that_move_A": [["S", 2.98]], "S_at_the_top": {"height_A": -2.61, "neighbours_A": {"Si": [2.17, 2.2], "Mo": [2.36, 2.4, 2.48]}, "next_atom_beyond_those_A": 2.93, "Voronoi_volume_A3": 16.1, "Bader_charge_e": -1.41}, "top_over_its_two_ends_eV": {"r²SCAN": [1.29, 1.95]}, "top_over_the_lowest_form_eV": {"r²SCAN": 3.24}}], "lowest_route_along_[-111]": {"hops_in_a_repeat": 31, "repeat_A": {"[-111]": 6.81, "the normal to [-111]": 11.76}, "highest_hop": 3, "migration_barrier_eV": {"r²SCAN": 3.24, "PBEsol": 3.21, "RPBE": 3.19}}, "lowest_route_along_the_normal_to_[-111]": {"hops_in_a_repeat": 31, "repeat_A": {"[-111]": 6.81, "the normal to [-111]": 11.76}, "highest_hop": 3, "migration_barrier_eV": {"r²SCAN": 3.24, "PBEsol": 3.21, "RPBE": 3.19}}}], "result": {"in the perfect crystal": {"migration_barrier_eV": {"r²SCAN": 1.15, "PBEsol": 1.12, "RPBE": 1.05}}, "along [-111]": {"migration_barrier_eV": {"r²SCAN": 3.24, "PBEsol": 3.21, "RPBE": 3.19}}, "along the normal to [-111]": {"migration_barrier_eV": {"r²SCAN": 3.24, "PBEsol": 3.21, "RPBE": 3.19}}, "segregation_energy_eV_negative_if_bound": {"r²SCAN": -1.92, "PBEsol": -1.82, "RPBE": -1.91}, "easiest_top_over_the_lowest_state_in_the_perfect_crystal_eV": {"r²SCAN": 1.32, "PBEsol": 1.4, "RPBE": 1.29}, "easiest_direction_less_the_perfect_crystal_eV": {"r²SCAN": 2.09, "PBEsol": 2.09, "RPBE": 2.15}, "agreement": "The methods agree on the sign. In r²SCAN, PBEsol and RPBE the migration barrier is higher along the interface. They span 0.06 eV, or 3% of the largest.", "with_the_segregation_energy_counted": {"about": "That difference plus the segregation energy is the change in the activation energy of the flux that this defect carries, while it's dilute and in equilibrium with the perfect crystal. A strongly bound one soon fills its sites, and then gains less. Another defect may carry more.", "easiest_direction_less_the_perfect_crystal_eV": {"r²SCAN": 0.17, "PBEsol": 0.28, "RPBE": 0.24}, "agreement": "The methods agree on the sign. In r²SCAN, PBEsol and RPBE that flux has a higher activation energy along the interface. They span 0.11 eV, or 39% of the largest."}, "log10_rates": {"about": "The common logarithm of (kT/h) exp(−E/kT), per second, with that migration barrier as E. The prefactor is assumed, and entropies and correlation are left out, so it may be off by a few powers of ten. It's for a defect that is already there.", "at_100_C": {"easiest direction": {"r²SCAN": -30.9, "PBEsol": -30.5, "RPBE": -30.2, "spread": 0.7}, "perfect crystal": {"r²SCAN": -2.6, "PBEsol": -2.2, "RPBE": -1.3, "spread": 1.3}}, "at_400_C": {"easiest direction": {"r²SCAN": -11.1, "PBEsol": -10.9, "RPBE": -10.7, "spread": 0.4}, "perfect crystal": {"r²SCAN": 4.5, "PBEsol": 4.8, "RPBE": 5.3, "spread": 0.8}}}}, "structures": {"of": "S in place of Si, with one Si vacancy, at the interface, relaxed in r²SCAN", "cell_A": [[13.5521, 0.0, 0.0], [6.7438, 11.755, 0.0], [-0.2335, 0.089, 22.9267]], "interface_at_z_A": 11.46, "symbols": "Mo Mo Mo Mo Mo Mo Mo Mo Mo O O O O O O O O O O O O O O Si Si Si Si Si Si Si Si Si Si Si Si Si Si Si Si Si Si Si Si Si Si Si Si Si Mo Mo Mo Mo Mo Mo Mo Mo Mo Mo Mo Mo Mo Mo Mo Mo Mo Mo Mo Mo Mo Mo Mo Mo Mo Mo Mo Mo Mo Mo Mo Mo Mo Mo Mo Mo O O O O O O O O O O O O O O O O O O O O O O O O O O O O O O O O O O O O O O O O O O O O O O O O O O O O O O O O O O O O O O O O O O O O O O Mo Mo Si Si Si Si Si Si Si Si Si Si Si Si Si Si Si Si Si Si Si Si Si Si Si Si Si Si Si Si Si Si Si Si Si Si Si Si Si Si Si Si Si Si Si Si Si Si Si Si Si Si Si Si Si Si Si Si Si Si Si Si Si Si Si Si Si Si Si Si Si Si Si Si Si Si Si Si Si Si Si Si Si Si Si Si Si Si Si Si Si Si Si Si Si Si Si Si Si Si Si Si Si Si S", "lowest_form_A": [[9.69, 11.63, 0.64], [14.15, 11.67, 0.77], [5.17, 3.84, 0.82], [18.68, 11.58, 0.72], [9.67, 3.85, 0.74], [7.37, 7.8, 0.74], [14.16, 3.92, 0.7], [11.91, 7.84, 0.81], [16.52, 7.82, 0.68], [17.23, 10.8, 21.85], [2.8, 5.29, 21.49], [13.62, 8.91, 21.53], [11.55, 3.5, 20.9], [8.48, 7.14, 22.01], [7.43, 2.56, 21.69], [2.37, 0.24, 21.64], [16.38, 7.92, 21.61], [1.94, 2.75, 22.06], [11.59, 6.01, 21.66], [11.33, 1.36, 22.0], [6.74, 5.06, 21.74], [12.47, 11.17, 21.88], [7.2, 9.37, 21.97], [5.21, 1.28, 0.84], [2.94, 2.71, 0.67], [9.55, 1.26, 0.92], [7.4, 2.48, 0.44], [7.38, 5.06, 0.49], [5.2, 6.38, 0.85], [13.56, 1.62, 1.1], [11.52, 3.01, 22.49], [11.93, 5.32, 0.37], [9.69, 6.48, 0.52], [9.78, 9.14, 0.86], [7.35, 10.4, 0.46], [16.52, 5.21, 0.25], [14.22, 6.48, 0.78], [14.21, 8.98, 0.28], [11.92, 10.47, 0.47], [18.68, 9.07, 0.96], [16.35, 10.42, 0.34], [10.86, 0.27, 20.84], [16.52, 6.66, 20.63], [13.0, 10.16, 20.71], [11.74, 5.02, 20.39], [7.98, 8.31, 20.95], [7.0, 3.8, 20.74], [2.15, 1.63, 20.87], [10.78, 9.74, 3.02], [15.32, 9.72, 3.01], [6.28, 1.89, 3.01], [6.29, 9.72, 3.02], [10.83, 1.87, 2.98], [8.54, 5.83, 2.94], [1.8, 1.89, 2.89], [13.07, 5.84, 2.96], [4.03, 5.83, 3.03], [11.92, 7.77, 5.21], [16.44, 7.76, 5.27], [14.17, 11.69, 5.23], [7.4, 7.76, 5.25], [18.69, 11.68, 5.23], [9.68, 3.86, 5.2], [9.64, 11.71, 5.2], [14.19, 3.84, 5.2], [5.15, 3.86, 5.25], [13.03, 5.8, 7.46], [4.0, 5.8, 7.52], [15.29, 9.75, 7.48], [8.55, 5.78, 7.48], [6.26, 9.72, 7.5], [10.8, 1.92, 7.45], [10.78, 9.73, 7.44], [1.75, 1.88, 7.45], [6.29, 1.9, 7.47], [14.15, 3.77, 9.75], [5.15, 3.77, 9.73], [16.37, 7.9, 9.75], [9.71, 3.83, 9.78], [7.5, 7.78, 9.71], [18.7, 11.66, 9.64], [11.93, 7.75, 9.65], [9.59, 11.68, 9.65], [14.11, 11.73, 9.68], [15.9, 9.78, 12.94], [15.45, 5.04, 12.88], [11.39, 8.2, 13.16], [10.09, 3.67, 11.92], [6.37, 6.67, 12.89], [5.47, 1.34, 12.52], [0.88, 0.1, 12.74], [18.29, 8.76, 12.48], [3.86, 3.46, 12.07], [13.62, 7.02, 12.74], [12.53, 2.02, 12.56], [8.81, 5.86, 12.71], [7.75, 0.35, 13.19], [9.63, 10.26, 12.84], [16.47, 11.52, 14.78], [15.41, 6.95, 14.65], [11.46, 10.33, 14.63], [10.72, 4.85, 14.22], [6.7, 8.85, 14.28], [5.64, 3.42, 14.06], [14.35, 1.91, 14.56], [4.51, 7.31, 14.63], [3.44, 1.81, 14.13], [13.36, 5.21, 14.58], [12.36, 0.15, 14.41], [8.33, 3.64, 14.04], [14.16, 10.13, 14.83], [9.38, 8.55, 14.74], [18.18, 10.58, 16.5], [3.4, 5.78, 16.43], [12.61, 9.0, 16.54], [11.96, 3.93, 16.37], [7.63, 7.46, 16.28], [7.04, 2.36, 16.02], [2.4, 0.7, 16.32], [16.59, 8.43, 16.49], [2.45, 3.34, 15.98], [11.58, 6.55, 16.06], [10.98, 1.46, 16.23], [6.79, 4.99, 15.77], [12.73, 11.69, 16.4], [7.92, 10.11, 16.22], [16.24, 10.35, 18.26], [14.83, 4.89, 17.71], [10.73, 8.1, 18.07], [10.02, 3.18, 17.96], [6.1, 6.3, 17.97], [5.4, 1.81, 18.06], [7.28, 11.75, 18.09], [4.9, 8.72, 18.34], [3.73, 3.89, 18.2], [13.23, 7.04, 18.03], [12.48, 2.13, 18.23], [8.63, 5.43, 17.56], [7.92, 0.79, 17.92], [9.7, 10.57, 18.15], [9.57, 0.61, 19.94], [15.38, 6.71, 19.48], [11.71, 9.81, 19.78], [10.56, 5.34, 19.32], [6.85, 7.82, 19.92], [5.6, 3.51, 20.0], [0.76, 1.68, 20.04], [4.43, 6.68, 19.92], [3.43, 1.95, 19.92], [13.21, 5.12, 19.75], [18.9, 11.83, 19.88], [8.22, 4.05, 19.71], [14.14, 10.84, 19.8], [9.24, 8.9, 20.14], [11.99, 2.51, 10.75], [5.2, 9.06, 9.98], [13.06, 11.02, 2.9], [4.03, 0.56, 2.95], [17.54, 11.03, 2.89], [8.53, 0.55, 3.01], [8.57, 3.2, 2.91], [6.29, 4.48, 2.94], [8.54, 11.04, 2.89], [13.07, 0.47, 3.07], [13.04, 3.31, 2.93], [10.8, 4.5, 2.86], [10.81, 7.13, 2.94], [8.51, 8.41, 2.94], [4.04, 3.23, 2.98], [15.31, 4.53, 2.91], [15.35, 7.14, 2.93], [13.06, 8.45, 2.92], [6.3, 7.11, 2.99], [17.53, 8.41, 3.03], [14.19, 9.09, 5.2], [11.92, 10.38, 5.22], [5.15, 9.07, 5.26], [16.42, 10.37, 5.22], [9.7, 1.25, 5.2], [7.42, 2.55, 5.23], [9.67, 9.08, 5.2], [7.4, 10.36, 5.24], [0.66, 1.25, 5.21], [11.93, 2.56, 5.22], [11.93, 5.16, 5.21], [9.65, 6.45, 5.18], [5.18, 1.25, 5.2], [2.89, 2.55, 5.21], [2.9, 5.17, 5.29], [14.17, 6.46, 5.2], [7.42, 5.16, 5.22], [5.13, 6.45, 5.27], [15.29, 7.11, 7.51], [13.05, 8.42, 7.48], [6.26, 7.1, 7.59], [17.57, 8.43, 7.58], [17.56, 11.04, 7.5], [8.56, 0.61, 7.46], [10.79, 7.11, 7.44], [8.54, 8.41, 7.47], [8.51, 11.02, 7.48], [13.04, 0.6, 7.47], [13.04, 3.19, 7.53], [10.79, 4.48, 7.52], [13.03, 11.04, 7.5], [4.02, 0.58, 7.43], [4.03, 3.22, 7.53], [15.29, 4.5, 7.56], [8.56, 3.2, 7.51], [6.27, 4.51, 7.56], [14.19, 6.37, 9.74], [7.49, 5.12, 9.75], [14.16, 9.13, 9.77], [16.37, 10.48, 9.75], [11.98, 5.09, 9.71], [9.73, 6.41, 9.68], [9.71, 9.04, 9.73], [16.71, 8.84, 11.91], [14.12, 1.23, 9.68], [9.79, 1.26, 9.71], [11.84, 10.36, 9.74], [5.11, 1.25, 9.64], [8.95, 11.4, 11.92], [2.82, 2.45, 9.66], [6.8, 0.59, 11.9], [7.36, 2.55, 9.75], [5.59, 7.9, 13.59], [4.58, 2.52, 13.22], [14.46, 6.02, 13.72], [13.39, 1.07, 13.54], [9.51, 4.45, 13.2], [15.27, 10.88, 13.94], [10.47, 9.33, 13.85], [17.9, 11.81, 15.47], [16.74, 7.11, 15.56], [12.75, 10.29, 15.61], [11.89, 5.14, 15.3], [7.9, 8.75, 15.38], [6.98, 3.59, 14.96], [2.26, 1.92, 15.26], [17.36, 9.52, 17.42], [2.71, 4.47, 17.1], [12.02, 7.64, 17.18], [11.36, 2.68, 17.2], [7.28, 6.03, 16.9], [6.59, 1.25, 17.11], [8.54, 11.23, 17.21], [5.55, 7.4, 19.04], [4.53, 2.77, 19.05], [14.17, 5.94, 18.75], [13.25, 0.97, 19.06], [9.35, 4.48, 18.65], [15.33, 11.51, 18.96], [10.34, 9.36, 19.04], [7.66, 6.64, 11.86], [12.32, 7.61, 11.97], [7.4, 10.35, 9.8], [16.04, 4.38, 11.48], [3.87, 5.76, 10.32]], "top_of_the_easiest_route_A": [[9.69, 11.63, 0.64], [14.15, 11.67, 0.77], [5.17, 3.84, 0.82], [18.68, 11.58, 0.72], [9.67, 3.85, 0.74], [7.37, 7.8, 0.74], [14.16, 3.92, 0.7], [11.91, 7.84, 0.81], [16.52, 7.82, 0.68], [17.23, 10.8, 21.85], [2.8, 5.29, 21.49], [13.62, 8.91, 21.53], [11.55, 3.5, 20.9], [8.48, 7.14, 22.01], [7.43, 2.56, 21.69], [2.37, 0.24, 21.64], [16.38, 7.92, 21.61], [1.94, 2.75, 22.06], [11.59, 6.01, 21.66], [11.33, 1.36, 22.0], [6.74, 5.06, 21.74], [12.47, 11.17, 21.88], [7.2, 9.37, 21.97], [5.21, 1.28, 0.84], [2.94, 2.71, 0.67], [9.55, 1.26, 0.92], [7.4, 2.48, 0.44], [7.38, 5.06, 0.49], [5.2, 6.38, 0.85], [13.56, 1.62, 1.1], [11.52, 3.01, 22.49], [11.93, 5.32, 0.37], [9.69, 6.48, 0.52], [9.78, 9.14, 0.86], [7.35, 10.4, 0.46], [16.52, 5.21, 0.25], [14.22, 6.48, 0.78], [14.21, 8.98, 0.28], [11.92, 10.47, 0.47], [18.68, 9.07, 0.96], [16.35, 10.42, 0.34], [10.86, 0.27, 20.84], [16.52, 6.66, 20.63], [13.0, 10.16, 20.71], [11.74, 5.02, 20.39], [7.98, 8.31, 20.95], [7.0, 3.8, 20.74], [2.15, 1.63, 20.87], [10.79, 9.75, 3.02], [15.32, 9.73, 3.01], [6.28, 1.89, 3.02], [6.29, 9.73, 3.01], [10.83, 1.87, 2.99], [8.55, 5.83, 2.93], [1.79, 1.89, 2.88], [13.07, 5.84, 2.96], [4.03, 5.83, 3.01], [11.93, 7.77, 5.2], [16.45, 7.78, 5.25], [14.17, 11.7, 5.24], [7.41, 7.77, 5.23], [18.69, 11.69, 5.24], [9.68, 3.87, 5.2], [9.62, 11.7, 5.17], [14.2, 3.85, 5.19], [5.17, 3.88, 5.2], [13.06, 5.82, 7.46], [4.01, 5.85, 7.46], [15.3, 9.77, 7.49], [8.53, 5.79, 7.48], [6.28, 9.72, 7.51], [10.79, 1.94, 7.45], [10.79, 9.65, 7.45], [1.73, 1.94, 7.45], [6.28, 1.94, 7.52], [14.2, 3.88, 9.78], [5.1, 3.81, 9.58], [16.45, 7.84, 9.7], [9.7, 3.87, 9.77], [7.43, 7.72, 9.72], [18.72, 11.73, 9.66], [11.96, 7.75, 9.66], [9.57, 11.63, 9.66], [14.18, 11.74, 9.73], [15.81, 9.61, 12.94], [15.37, 4.91, 13.04], [11.38, 8.16, 13.17], [10.09, 3.67, 11.93], [6.38, 6.66, 12.93], [5.54, 1.25, 12.62], [0.82, 0.03, 12.75], [18.27, 8.77, 12.55], [3.63, 3.18, 12.23], [13.61, 6.95, 12.76], [12.49, 2.01, 12.6], [8.81, 5.87, 12.72], [7.81, 0.23, 13.31], [9.62, 10.25, 12.82], [16.57, 11.32, 14.75], [15.41, 6.93, 14.67], [11.52, 10.33, 14.55], [10.67, 4.83, 14.25], [6.71, 8.84, 14.3], [5.6, 3.4, 14.04], [14.42, 1.9, 14.5], [4.52, 7.29, 14.68], [3.54, 1.63, 14.3], [13.3, 5.23, 14.68], [12.42, 0.16, 14.5], [8.28, 3.63, 14.01], [14.2, 10.04, 14.94], [9.4, 8.6, 14.76], [18.23, 10.55, 16.56], [3.38, 5.75, 16.45], [12.49, 8.95, 16.52], [11.92, 3.85, 16.36], [7.67, 7.39, 16.23], [7.01, 2.31, 15.99], [2.32, 0.66, 16.39], [16.59, 8.41, 16.51], [2.45, 3.3, 16.0], [11.49, 6.47, 16.14], [10.89, 1.39, 16.26], [6.76, 4.93, 15.79], [12.71, 11.64, 16.42], [7.89, 10.04, 16.3], [16.24, 10.33, 18.27], [14.83, 4.86, 17.73], [10.72, 8.05, 18.14], [10.01, 3.13, 18.0], [6.11, 6.29, 17.97], [5.4, 1.79, 18.07], [7.28, 11.66, 18.18], [4.89, 8.69, 18.36], [3.74, 3.87, 18.2], [13.25, 7.02, 18.0], [12.48, 2.06, 18.21], [8.63, 5.37, 17.54], [7.92, 0.77, 17.9], [9.72, 10.53, 18.16], [9.58, 0.61, 19.93], [15.39, 6.71, 19.47], [11.72, 9.8, 19.78], [10.56, 5.32, 19.31], [6.86, 7.8, 19.92], [5.61, 3.5, 20.0], [0.76, 1.68, 20.04], [4.44, 6.65, 19.94], [3.44, 1.94, 19.92], [13.21, 5.13, 19.76], [18.9, 11.81, 19.91], [8.22, 4.06, 19.72], [14.13, 10.84, 19.8], [9.24, 8.91, 20.17], [11.92, 2.53, 10.8], [5.17, 9.12, 10.05], [13.06, 11.02, 2.91], [4.03, 0.57, 2.94], [17.55, 11.04, 2.89], [8.53, 0.56, 3.01], [8.57, 3.2, 2.92], [6.31, 4.49, 2.91], [8.55, 11.05, 2.93], [13.07, 0.48, 3.07], [13.04, 3.31, 2.93], [10.8, 4.5, 2.86], [10.82, 7.14, 2.94], [8.51, 8.42, 2.94], [4.04, 3.23, 2.96], [15.31, 4.53, 2.9], [15.35, 7.15, 2.92], [13.06, 8.46, 2.92], [6.31, 7.12, 2.98], [17.53, 8.43, 3.02], [14.18, 9.11, 5.2], [11.89, 10.42, 5.27], [5.16, 9.09, 5.24], [16.42, 10.38, 5.22], [9.7, 1.26, 5.21], [7.42, 2.54, 5.24], [9.67, 9.09, 5.21], [7.41, 10.38, 5.25], [0.66, 1.25, 5.23], [11.93, 2.56, 5.22], [11.94, 5.17, 5.21], [9.66, 6.46, 5.18], [5.16, 1.22, 5.24], [2.88, 2.5, 5.19], [2.88, 5.18, 5.21], [14.17, 6.48, 5.18], [7.44, 5.17, 5.18], [5.14, 6.48, 5.2], [15.31, 7.15, 7.46], [13.06, 8.44, 7.48], [6.28, 7.12, 7.49], [17.59, 8.49, 7.54], [17.58, 11.08, 7.51], [8.55, 0.62, 7.46], [10.79, 7.14, 7.44], [8.55, 8.41, 7.49], [8.6, 11.03, 7.44], [13.06, 0.62, 7.49], [13.06, 3.19, 7.58], [10.8, 4.49, 7.52], [13.0, 11.09, 7.5], [4.01, 3.39, 7.25], [15.28, 4.51, 7.54], [8.56, 3.21, 7.48], [6.29, 4.52, 7.48], [2.9, 5.28, 9.74], [14.18, 6.49, 9.7], [7.42, 5.11, 9.74], [5.12, 6.42, 9.76], [14.19, 9.15, 9.77], [16.44, 10.48, 9.75], [12.02, 5.08, 9.73], [9.73, 6.45, 9.66], [9.72, 9.05, 9.73], [16.7, 8.72, 11.92], [14.16, 1.34, 9.74], [9.8, 1.29, 9.72], [11.82, 10.37, 9.67], [5.37, 1.22, 9.99], [8.9, 11.38, 11.9], [6.9, 0.51, 12.01], [7.43, 2.61, 9.72], [5.58, 7.89, 13.64], [4.58, 2.38, 13.31], [14.42, 5.99, 13.79], [13.39, 1.06, 13.55], [9.48, 4.45, 13.21], [15.31, 10.72, 14.0], [10.48, 9.34, 13.82], [17.92, 11.74, 15.51], [16.74, 7.09, 15.58], [12.74, 10.25, 15.62], [11.83, 5.1, 15.35], [7.92, 8.72, 15.39], [6.95, 3.56, 14.95], [2.28, 1.86, 15.31], [17.37, 9.49, 17.45], [2.71, 4.44, 17.11], [11.97, 7.59, 17.21], [11.33, 2.61, 17.21], [7.28, 5.98, 16.9], [6.58, 1.21, 17.1], [8.51, 11.16, 17.27], [5.56, 7.37, 19.05], [4.54, 2.75, 19.05], [14.18, 5.93, 18.75], [13.25, 0.94, 19.08], [9.35, 4.46, 18.65], [15.34, 11.5, 18.96], [10.35, 9.34, 19.06], [7.67, 6.7, 11.91], [12.32, 7.58, 11.98], [7.39, 10.37, 9.8], [15.72, 3.89, 11.8], [3.67, 1.92, 8.85]]}, "notes_on_the_results": {"doubts": ["For S in place of Si, with one Si vacancy, at the interface: the host can rebuild around it into a structure that is 0.07 eV lower in r²SCAN, at the relaxations' settings. That was set aside, so its forms here are only metastable, and a route through rebuilt ones might have a lower top."]}, "run_times": ["search for forms and paths on the learned potential PET-MAD (259 atoms): 21,920 s on 16 vCPUs (AMD EPYC).", "r²SCAN relaxations of forms, paths and saddles in the DFT code, 16 runs (259 atoms): 35 to 395 s each on one H100.", "force constants on the learned potential PET-MAD, from which DFT's optimiser starts, 13 runs (259 atoms): 80 to 1,116 s each on 8 vCPUs (AMD EPYC, Intel Xeon).", "search for forms and paths on the learned potential PET-MAD, 13 runs (80 to 259 atoms): 2 to 3,866 s each on 8 vCPUs (AMD EPYC, Intel Xeon).", "r²SCAN single point, with a search for lower electronic states, in the DFT code, 9 runs (259 to 432 atoms): 53 to 105 s each on one H100.", "PBEsol stresses of the perfect crystal, for its lattice, in the DFT code (3 atoms): 20 s on 16 vCPUs (AMD EPYC).", "PBEsol single point, with a search for lower electronic states, in the DFT code, 5 runs (259 to 432 atoms): 21 to 37 s each on one H100.", "RPBE stresses of the perfect crystal, for its lattice, in the DFT code (3 atoms): 19 s on 16 vCPUs (AMD EPYC).", "RPBE single point, with a search for lower electronic states, in the DFT code, 5 runs (259 to 432 atoms): 21 to 40 s each on one H100.", "PBEsol single point, with a search for lower electronic states, in the DFT code (260 atoms): 483 s on 32 vCPUs (Intel Xeon).", "RPBE single point, with a search for lower electronic states, in the DFT code (260 atoms): 374 s on 32 vCPUs (AMD EPYC).", "r²SCAN relaxations of forms, paths and saddles in the DFT code, 5 runs (80 atoms): 100 to 875 s each on 8 vCPUs (AMD EPYC 9755).", "r²SCAN single point, with a search for lower electronic states, in the DFT code, 8 runs (80 to 81 atoms): 231 to 536 s each on 8 vCPUs (AMD EPYC, AMD EPYC 9755).", "PBEsol single point, with a search for lower electronic states, in the DFT code, 6 runs (80 to 81 atoms): 78 to 253 s each on 8 vCPUs (AMD EPYC, AMD EPYC 9755, Intel Xeon).", "RPBE single point, with a search for lower electronic states, in the DFT code, 6 runs (80 to 81 atoms): 89 to 281 s each on 8 vCPUs (AMD EPYC, AMD EPYC 9755).", "r²SCAN relaxation (80 atoms): 58 s on 8 vCPUs (AMD EPYC).", "rev-vdW-DF2 stresses of the perfect crystal, for its lattice, in the DFT code (3 atoms): 36 s on 16 vCPUs (Intel Xeon).", "rev-vdW-DF2 single point, with a search for lower electronic states, in the DFT code, 2 runs (80 to 81 atoms): 112 to 144 s each on 8 vCPUs (AMD EPYC, Intel Xeon).", "r²SCAN relaxation (431 atoms): 15 s on one H100.", "rev-vdW-DF2 single point, with a search for lower electronic states, in the DFT code, 2 runs (431 to 432 atoms): 26 to 34 s each on one H100."]}